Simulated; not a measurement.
{"formula": "Ba2AsSe4", "space_group": "P2_1/m", "property": "electric field gradients and quadrupole couplings", "method": {"name": "r²SCAN+rVV10", "program": "dft", "known_error": "In our tests on 74 crystals, 83 quadrupole couplings of various elements lay typically 10% from the measured ones, and within 25% four times in five, though small ones can be far off."}, "notes": ["The gradients are for atoms at rest. Vzz is the tensor's principal value of largest size. A coupling is the size of eQVzz/h, for the isotope's tabulated quadrupole moment Q (Stone, IAEA, INDC(NDS)-0833, 2021). A site's number counts its element's sites in the structure's order."], "structure": {"cell": {"a": 6.728, "b": 6.994, "c": 9.625, "beta": 111.34}, "sites": [["Ba", "2e", 0.2251, 0.25, 0.0545], ["Ba", "2e", 0.2656, 0.25, 0.5687], ["As", "2e", 0.775, 0.25, 0.2001], ["Se", "2e", 0.6321, 0.25, 0.4067], ["Se", "2e", 0.6384, 0.25, 0.9138], ["Se", "4f", 0.0133, 0.5105, 0.2614]], "relaxed_in": "r²SCAN+rVV10", "starting_structure": "a calculated one from the Alexandria database"}, "values": {"sites": {"Ba1": {"Vzz_1e21_V_per_m2": -4.79, "asymmetry": 0.56, "isotope": "137Ba", "quadrupole_coupling_size_MHz": 27.4, "highest_NQR_line_MHz": 14.4}, "Ba2": {"Vzz_1e21_V_per_m2": 4.62, "asymmetry": 0.48, "isotope": "137Ba", "quadrupole_coupling_size_MHz": 26.4, "highest_NQR_line_MHz": 13.7}, "As": {"Vzz_1e21_V_per_m2": 8.84, "asymmetry": 0.46, "Vzz_axis": "along c", "isotope": "75As", "quadrupole_coupling_size_MHz": 66.5, "highest_NQR_line_MHz": 34.4}, "Se1": {"Vzz_1e21_V_per_m2": 34.1, "asymmetry": 0.12}, "Se2": {"Vzz_1e21_V_per_m2": 30.3, "asymmetry": 0.15}, "Se3": {"Vzz_1e21_V_per_m2": 43.7, "asymmetry": 0.01}}}, "ground_state": {"method": "r²SCAN+rVV10", "program": "dft", "energy_above_hull_meV_per_atom": 71, "magnetic_order": "none"}, "notes_on_the_results": {"notes": ["By Löwdin's projections, As's p orbital along the axis of Vzz holds 0.91 electrons, and the two across it 0.97 each on average. These counts move charge from anions to cations, so they compare only between sites with like neighbours, and to about 0.03 electron. In our tests an imbalance of under 0.2 electron followed the gradient poorly.", "At Ba1, Ba2, Se1, Se2 and Se3, a coarser mesh of k-points may change the gradient by up to a quarter, or by 0.04 × 10²¹ V/m² where it is small."]}, "run_times": {"this_property": ["r²SCAN+rVV10 single point with electric field gradients, 2 runs (14 atoms): 46 s (216 k-points) and 2.0 min (480 k-points) on 16 vCPUs (Intel Xeon).", "r²SCAN+rVV10 single point (14 atoms, 216 k-points): 43 s on 16 vCPUs (Intel Xeon).", "Together these used 56 vCPU-minutes."]}}